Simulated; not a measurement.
{"formula": "CeTm4N5", "space_group": "I4/m", "property": "magnetic ground state among collinear orders", "method": {"name": "r²SCAN", "program": "our DFT code", "known_error": "On compounds of Ce, Yb and the actinides in our tests, it told rightly whether a magnet has a net moment or is an antiferromagnet in 29 of 41, and gave moments to 30 of 43 that have no magnetic order. Its competing phases and elements may have used any of our builds. Put on one zero, their energies agreed within 0.13 meV per atom in nine of ten, but about one magnetic run in fifty ended in another state."}, "notes": ["The moments are spins alone, and a site's is that within a sphere whose radius is about 0.4 of its atom's shortest bond.", "The polarisation is averaged over about 0.1 eV.", "Tm is calculated as trivalent, with its 4f electrons held in the core, so their moment and levels are left out. Its PAW file is pslibrary's, regenerated with an added f projector that was set by agreement with VASP.", "r²SCAN leaves the 4f electron of trivalent Ce at the Fermi level, which can make an insulator a metal. A partly filled 4f shell has several states in r²SCAN, and a calculation can end in one that is up to 0.1 eV per atom above the lowest.", "The moment on Ce is the spin alone, without the orbital moment, which opposes the spin and is usually larger."], "caution": "Some of these results are doubtful; see the notes after them.", "structure": {"cell": {"a": 7.652, "c": 4.835}, "sites": [["Ce", "2a", 0, 0, 0], ["Tm", "8h", 0.1973, 0.4, 0], ["N", "2b", 0, 0, 0.5], ["N", "8h", 0.1001, 0.6961, 0]], "relaxed_in": "r²SCAN", "starting_structure": "a calculated one from the Alexandria database"}, "values": {"magnetic_order_without_the_4f_moments_of_Tm": "ferromagnetic", "kind_of_order_is_decided_in_this_method": false, "net_moment_without_the_4f_moments_of_Tm_μB_per_formula_unit": 0.4, "magnetisation_without_the_4f_moments_of_Tm_T": 0.033, "site_moments_without_the_4f_moments_of_Tm_μB": {"Ce": 0.33}, "spin_polarisation_at_fermi_level_percent_without_the_4f_moments_of_Tm": 72, "list_of_orders": [{"order": "spins opposed in none of the Ce–Ce pairs at 4.84 Å and half at 5.93 Å", "energy_meV_per_magnetic_atom": -2.8}, {"order": "spins opposed in all of the Ce–Ce pairs at 4.84 Å and half at 5.93 Å", "energy_meV_per_magnetic_atom": -2.2}, {"order": "parallel spins", "energy_meV_per_magnetic_atom": 0}, {"order": "spins opposed in none of the Ce–Ce pairs at 4.84 Å and all at 5.93 Å", "energy_meV_per_magnetic_atom": 0.0}]}, "ground_state": {"method": "r²SCAN", "program": "our DFT code", "energy_above_hull_meV_per_atom": 33}, "notes_on_the_results": {"notes": ["By their coarse meshes of k-points, the list's energies can be several meV off.", "The magnetic order is undecided, since the lowest states are too close to rank with confidence. One of them has opposed spins and no net moment, and the values are for another. The pairs that N bridges at over 140° are Ce–N–Ce at 4.84 Å (180°). DFT often gives a metal weak moments, outside its 4f shells, that the real one lacks, so this one's may not be real. In the real crystal, ordered 4f spins can induce such weak moments, and set their order.", "No state is clearly lower than this one, of those found from seven collinear starts. The list's distances and energies, per Ce, are from rougher runs with fewer k-points, on the structure relaxed from parallel spins. With the full k-points, and relaxed only where that promised a gain, the best other state lies 0.1 meV per Ce lower. That is so slight that parallel spins are shown by convention. The list leaves out the state without moments, which lies at +5.1."]}}